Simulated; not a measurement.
{"formula": "La2Al4O9", "space_group": "Pbam", "property": "surface energy and band edges", "of": {"face": "(1 1 1)", "termination": "La, with 2 O at 0.19 Å beneath it as cut"}, "method": {"name": "r²SCAN on a slab", "program": "dft"}, "notes": ["The cut breaks 8.8 Al–O (1.77 to 1.99 Å) and 6.6 La–O (2.39 to 2.55 Å) bonds per nm², for the two new faces together.", "The slab is bare and stoichiometric. A learned potential (PET-OMat) chose its cut and starting positions, from which r²SCAN relaxed it, with its middle held.", "The remaining notes are on the crystal's structure and ground state.", "The gap in r²SCAN is typically 20 to 30% too narrow, by our tests."], "caution": "Some of these results are doubtful; see the notes after them.", "values": {"surface_energy_J_per_m2": null, "ionisation_energy_eV": null, "electron_affinity_eV": null}, "structure": {"cell": {"a": 7.639, "b": 8.395, "c": 5.666}, "sites": [["La", "4g", 0.1489, 0.325, 0], ["Al", "4e", 0, 0, 0.2588], ["Al", "4h", 0.1425, 0.6612, 0.5], ["O", "2d", 0, 0.5, 0.5], ["O", "4g", 0.1533, 0.0514, 0], ["O", "4h", 0.1479, 0.0727, 0.5], ["O", "8i", 0.103, 0.782, 0.2499]], "relaxed_in": "r²SCAN", "starting_structure": "a calculated one from the Materials Project", "slab": {"atoms": 150, "thickness_A": 20.0, "surface_cell": {"a": 9.51, "b": 10.13, "gamma": 70.5}}}, "ground_state": {"method": "r²SCAN", "program": "dft", "energy_above_hull_meV_per_atom": 115, "magnetic_order": "none"}, "notes_on_the_results": {"notes": ["More than 3.5 Å below the face, neighbouring atoms move 0.9 Å against each other as the slab relaxes, so it may no longer be a piece of this crystal. So its figures are unreliable, and none is given as a value."], "on_the_method": {"known_error": "None applies, since it gives no value."}}, "run_times": {"this_property": ["The learned potential PET-OMat, first guess at the structure, which DFT may not use (30 atoms): 15 s on 4 vCPUs (AMD EPYC).", "The learned potential PET-OMat, screening and relaxations of candidate slabs, 3 runs (at most 128 atoms): from 6.9 min (1 face) to 29 min (13 faces) on 16 vCPUs, summing to 44 min.", "r²SCAN relaxation in a fixed cell (90 atoms, 4 k-points, cell with vacuum, 8 steps): 5 s on one H100 GPU.", "r²SCAN relaxation in a fixed cell, 8 runs (cell with vacuum): from 14 s (60 atoms, 6 k-points, 6 steps) to 2.9 min (150 atoms, 4 k-points, 9 steps) on 16 vCPUs, summing to 7.6 min.", "r²SCAN single point, 7 runs: from 11 s (30 atoms, 36 k-points) to 2.6 min (90 atoms, 6 k-points, cell with vacuum) on 4 vCPUs (Intel Xeon), summing to 7.0 min.", "r²SCAN single point, 8 runs: from 9 s (60 atoms, 24 k-points) to 69 s (150 atoms, 6 k-points, cell with vacuum) on 16 vCPUs, summing to 4.8 min.", "r²SCAN single point with band energies, 4 runs (cell with vacuum): from 83 s (90 atoms, 12 k-points, bands at 22 k-points) to 2.9 min (150 atoms, 6 k-points, bands at 14 k-points) on 16 vCPUs (Intel Xeon), summing to 8.1 min.", "r²SCAN single point with band energies, 2 runs (30 atoms, bands at 1 k-point): 12 s (16 k-points) and 13 s (24 k-points) on 4 vCPUs (Intel Xeon).", "HSE06 single point with band energies (30 atoms, 16 k-points, bands at 3 k-points): 24 s on 16 vCPUs (AMD EPYC).", "HSE06 single point, 2 runs (60 atoms, 6 k-points, cell with vacuum): 1.7 to 1.9 min each on 16 vCPUs (Intel Xeon).", "Together these used 19 vCPU-hours and 5 s of an H100.", "These runs were for 5 cuts of its faces together."]}}